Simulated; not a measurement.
{"material": "amorphous Si₄₁Se₅₉", "nominal_atomic_percent": {"Se": 59.0, "Si": 41.0}, "how_its_cells_were_made": "A learned potential (a NEP) cooled 6 melts of about 100 atoms (starting temperature 1200 K) at 0.7 K/ps, under 0.3 GPa, and another, PET-MAD, annealed them. VASP, in r²SCAN+rVV10 without spin, then relaxed each glass's atoms and volume at 0 K. The melts were cooled under a load, which was chosen to bring six trial glasses near their measured densities. So fast a quench leaves more disorder than a real glass has, and the composition may really crystallise or unmix.", "cell": "Number 1 of 6. One cell's values scatter about the glass's.", "atoms_in_the_cell": {"Se": 59, "Si": 41}, "structure": {"method": "A learned potential's quench, last relaxed in r²SCAN+rVV10 by our DFT code.", "cubic_cell_side_angstrom": 14.521, "positions_angstrom": {"Se": [[7.86, 3.12, 3.38], [12.6, 13.66, 12.4], [6.36, 9.66, 7.39], [11.61, 10.85, 0.91], [8.91, 12.01, 7.54], [6.8, 0.71, 6.81], [5.37, 5.13, 1.37], [1.78, 9.94, 11.81], [7.77, 7.49, 0.46], [14.16, 9.55, 7.65], [10.76, 4.25, 5.28], [10.07, 8.21, 3.25], [8.02, 10.15, 10.99], [6.74, 8.62, 4.18], [10.78, 7.63, 8.31], [4.58, 4.65, 8.67], [13.56, 12.85, 8.81], [1.46, 0.12, 3.5], [6.6, 2.63, 10.86], [14.02, 3.17, 2.39], [9.9, 1.28, 12.17], [1.85, 6.48, 6.7], [1.89, 3.56, 5.27], [2.79, 5.88, 11.85], [10.11, 0.44, 8.55], [6.09, 10.69, 1.38], [13.2, 6.0, 10.98], [6.5, 6.49, 10.93], [3.4, 8.3, 9.53], [3.12, 0.38, 6.92], [12.15, 14.3, 2.02], [10.78, 3.21, 0.94], [1.38, 0.39, 10.79], [13.06, 7.12, 4.81], [13.33, 1.51, 5.77], [3.94, 13.2, 12.44], [3.31, 11.38, 7.81], [4.9, 8.76, 13.05], [8.15, 12.98, 13.13], [4.67, 1.63, 3.98], [3.22, 1.77, 0.43], [9.88, 0.45, 5.05], [2.04, 6.42, 1.74], [8.38, 4.55, 8.17], [9.58, 11.81, 3.73], [5.26, 12.4, 4.77], [1.54, 9.34, 4.73], [8.4, 0.09, 1.63], [4.33, 13.2, 1.6], [7.28, 2.93, 14.23], [14.0, 8.44, 14.51], [9.48, 4.94, 11.81], [13.03, 2.05, 10.2], [5.69, 5.27, 5.06], [6.37, 13.55, 10.04], [0.94, 13.42, 14.31], [2.61, 10.1, 1.19], [13.56, 4.91, 7.84], [10.95, 8.21, 12.55]], "Si": [[11.93, 11.47, 9.73], [12.91, 4.99, 5.66], [9.76, 10.2, 2.07], [6.96, 13.19, 7.89], [11.85, 5.75, 9.13], [10.77, 1.93, 10.14], [8.14, 12.45, 10.92], [3.18, 8.11, 5.76], [4.86, 7.28, 4.29], [7.98, 9.75, 0.57], [0.25, 7.99, 6.07], [4.25, 7.02, 2.03], [14.22, 3.31, 4.68], [14.17, 9.59, 12.47], [12.03, 2.04, 2.46], [1.57, 12.87, 12.03], [7.99, 7.32, 2.76], [8.4, 2.96, 12.24], [6.65, 4.58, 9.68], [4.6, 9.06, 0.77], [10.95, 10.41, 13.26], [13.74, 14.41, 10.52], [5.41, 11.7, 6.99], [8.72, 2.35, 1.37], [12.36, 9.16, 9.05], [5.01, 14.48, 5.65], [3.36, 0.54, 2.3], [9.94, 12.82, 9.44], [2.51, 1.42, 5.0], [4.33, 6.34, 10.2], [3.09, 13.99, 14.32], [10.1, 13.93, 3.0], [8.67, 10.75, 13.1], [1.69, 8.18, 0.32], [12.81, 8.23, 11.17], [2.75, 8.01, 12.77], [11.39, 2.1, 4.69], [10.09, 4.21, 9.7], [4.12, 9.24, 7.61], [6.9, 5.17, 3.1], [12.62, 11.41, 11.99]]}}, "density": {"method": "The volume that VASP's r²SCAN+rVV10 gave after the learned potential's quench.", "known_error": "It was about 4% under the measured density in 32 chalcogenide glasses and films.", "g_per_cm3": 3.15}, "thermal_conductivity": {"method": "Calculated by the harmonic theory of Allen and Feldman, in r²SCAN+rVV10 without spin, by our plane-wave PAW DFT code. That relaxed the cell's atoms again at its volume, to 0.003 eV/Å, and found its force constants by perturbation theory, at 300 eV and Γ. They were interpolated to 4×4×4 wavevectors, with the long-ranged forces of the Born charges. A mode's diffusivity sums its couplings to the others by the heat flux, and we gave that sum's delta function a Gaussian's standard deviation of 0.55 meV, which is four spacings of the lower half of the modes. The modes have Bose–Einstein statistics, and the structure is frozen at every temperature. Anharmonicity, the long free paths of sound waves, any electrons' heat and a film's interfaces are left out.", "known_error": "It usually reads low, and it failed its check on changes. For about 35 chalcogenide glasses and films at room temperature, it gave a median of about 0.75 of the measured value, and 0.6 to 1.15 for eight in ten. Most bulk selenides read about 0.7, as did Ge₂Sb₂Te₅, the best-measured film, while one laboratory's films and two Te-rich glasses mostly read high. It followed the changes among bulk Ge–Ga–Se glasses, but among like tellurides it did worse than assuming none. Other temperatures are unchecked, and many such glasses soften or crystallise below 600 K.", "at_300_k_w_per_m_k": 0.172, "along_x_y_and_z_at_300_k_w_per_m_k": [0.184, 0.172, 0.159], "by_temperature_w_per_m_k": {"100 K": 0.135, "150 K": 0.151, "200 K": 0.161, "250 K": 0.167, "300 K": 0.172, "400 K": 0.176, "500 K": 0.179, "600 K": 0.18}}, "dielectric_response": {"method": "Perturbation theory in r²SCAN+rVV10 by our DFT code, on one shifted k-point, with the ions' part from the harmonic modes at Γ. One soft mode can dominate that part in a cell.", "known_error": "These weren't checked against measurements, and defect levels in a quenched cell's gap can inflate them. In 99 chalcogenide cells the electronic constant was a median 6% above that of a method in VASP, and the static one 9%.", "electronic_dielectric_constant": 5.07, "static_dielectric_constant": 6.53, "mean_born_charges_e": {"Se": -1.18, "Si": 1.69}}, "run_times": ["r²SCAN+rVV10 relaxation, perturbation theory with a field and Allen–Feldman sums in our DFT code (100 atoms): 747 s on 16 vCPUs (AMD EPYC)."]}